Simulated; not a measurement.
{"reaction": "[B(OH)₄]⁻ + HF ⇌ [BF(OH)₃]⁻ + H₂O", "what": "Exchange of hydroxide, oxide or water for HF, to give B(III) with 1 × fluoride, at a net charge of −1", "ligand": {"name": "fluoride", "as_a_neutral_molecule": "HF", "SMILES_without_its_movable_protons,_and_with_its_donors_numbered": "[F-:1]"}, "about": "An equilibrium in water at 25 °C and infinite dilution, of the sort that decides what wet etches, cleans and polishes dissolve and keep in solution. A complex here has one central atom, and is given in its lowest form found, with whatever number of bound waters that has. Ions and ligands are crossed to fill series, so many of these species would really precipitate, polymerise or react further, or form too slowly to be seen, and none of that is considered.", "series": ["Exchange of hydroxide, oxide or water for HF, to give M(III) with 1 × fluoride, at a net charge of −1", "Exchange of hydroxide, oxide or water for L, with a charge of 0, to give B(III) with 1 × L, at a net charge of −1", "Exchange of hydroxide, oxide or water for HF, to give B(III) with n × fluoride, at a net charge of −1", "Exchange of hydroxide, oxide or water for HF, to give B(III) with 1 × fluoride, at a net charge of q"], "method": {"solvent": "There are two models of the water, both inside a continuum. The fuller one gives each solute 12 explicit outer waters, beyond any that are bound to its centre. The other has no outer waters. The continuum has no hydrogen bonds, and hydrates small or highly charged ions too weakly, so without outer waters a reaction that neutralises charge is often too favourable by many powers of ten.", "structures": "The learned potential OrbMol-v2, with a cheap continuum and corrections from DFT, searched the number of bound waters, the donors, the protons' places, the shape and the conformation. The lowest forms were then relaxed in B3LYP-D4 by PySCF, in C-PCM water with SMD's radii, with def2-SVP on H to F, def2-TZVP on heavier atoms (less the main groups' f functions), and diffuse functions on N, chalcogens and halogens. They were ranked by their free energy in ωB97M-V, the main method, less 8 kJ/mol for each bound water, which is our estimate of its gain from outer waters. The lowest was given outer waters, as were any close second and any likely form with one or two more bound waters, which may last only among outer ones. The lowest of those was then taken, by that method and the potential's vibrations, or by DFT's own where those were in doubt. It's used in every method. The model with no outer waters uses the form from which that cluster was begun, which needn't be its own lowest. Except under its clusters, a species is described below as it is with no outer waters.", "outer_waters": "The learned potential searched about 250 arrangements of the outer waters on that form, and B3LYP-D4 relaxed the whole of the likeliest cluster in which the solute keeps its protons and ligands. Its vibrations are from one-sided differences of DFT's forces, less the potential's estimate of their anharmonic error. A solute X has the chemical potential of X(H₂O)₁₂, less that of (H₂O)₁₂ at a twelfth of the liquid's concentration. One minimum so stands for the liquid's many arrangements. Bound waters may come off as it relaxes, which leaves more than 12 outer ones, and those further ones are subtracted at water's own chemical potential. The solute's conformation isn't searched again among the waters, so it may keep an inner hydrogen bond that they would really open. A free ligand, or an ion with only water's ligands, usually has the mean of two or three independent searches. Any CCSD(T) value with outer waters is ωB97M-V's, plus what CCSD(T) changes in the reaction without them, in which each proton is for this counted as H₃O⁺ less H₂O. There is none if a species has another form among the waters.", "free_energies": "All methods share the terms for nuclear motion: a rigid rotor with B3LYP-D4's unscaled harmonic vibrations, from differences of its forces, with Grimme's free-rotor entropy for modes under about 100 cm⁻¹. Small imaginary wavenumbers, which waters' nearly free turns often give, count as real. The terms include the spin's multiplicity and the symmetry number, which for a complex and its clusters is that of its donors on the nearest ideal polyhedron, halved if it's chiral and its ligand isn't. A linear complex has the whole molecule's, if that is larger. Other forms, conformers and orbital degeneracy aren't counted. Solutes are at 1 mol/L, and water is the pure liquid.", "energies": "Final energies are single points by PySCF, in the def2-TZVPD basis with density fitting, in SMD's continuum of water at 25 °C, with SMD18's radii for Br and I and at least 2 Å for each metal. Elements past Kr have def2's scalar-relativistic core potentials, and there is no other relativity, no spin–orbit coupling and no counterpoise correction. The second continuum is C-PCM, with 1.2 times the van der Waals radii (1.32 Å for H, and at least 2.4 Å for metals) and no surface tensions. The values in a vacuum are on the same structures. There most ions with two or more negative charges don't bind their last electrons, which only the basis holds in. CCSD(T) is a composite estimate of its basis limit in a vacuum, with ωB97M-V's solvation energy added: Hartree–Fock in quadruple zeta, MP2's correlation extrapolated from triple and quadruple zeta (both by PySCF), and Psi4's DLPNO-CCSD(T) less its local MP2 in triple zeta, with its normal cut-offs, but for a tight one on pairs and looser ones on triples. The bases are jun-cc-pV(n+d)Z for H, B to F and Al to Cl, cc-pwCVnZ for the d block, and aug-cc-pwCVnZ less its highest diffuse shell for the heavier p block, with core potentials from Cu on. The d block's outer cores and the heavier p block's d shells are correlated, and other cores are frozen. On 14 small reactions of ours, the local approximation was 0.014 eV (0.6% of their mean size) from canonical CCSD(T) on average, and at most 0.04 eV (3%), and bound every complex a little too weakly.", "water": "With outer waters, a water molecule's chemical potential is the step from (H₂O)₁₂ to (H₂O)₁₃, by the means of about 16 searches of each. Without them, it's that of one molecule in the continuum, at 55.34 mol/L.", "properties": "Charges, spins and Wiberg's bond orders are of ωB97M-V's orbitals in SMD, in intrinsic atomic orbitals that are built on the free atoms' Hartree–Fock orbitals. The frontier levels are that calculation's too, where the lowest empty one is often a diffuse state, and the dipole is about the centre of mass.", "tests": "Of 464 species that were searched again with twice the starts, 13 came out over 14 kJ/mol lower with outer waters, which is 2.5 powers of ten in a constant, and 13 as much higher. The largest fall was 25 kJ/mol. Of 925 searches of outer waters on ions that had several, 1 ended over 25 kJ/mol above their middle one, or the lower of two. Such a stray is left out, but wouldn't be noticed in a complex with a ligand, which nearly always has only one. In 189 reactions with no outer waters, ωB97M-V/def2-QZVPPD was 2.9 kJ/mol from the main method on average (4.2% of their free energies' mean size). In 189 reactions with no outer waters, ωB97M-V by Psi4 was 0.9 kJ/mol from the main method on average (1.3% of their free energies' mean size).", "runs": "The runs below include those on rival forms, whose warnings needn't apply to the forms that are used."}, "results": [{"model": "with 12 outer waters", "equation": "[B(OH)₄]⁻ + HF ⇌ [BF(OH)₃]⁻ + H₂O", "known_error": "We found too few measured constants of this sort to check it. As a rough guide, this is the check of our binding constants. Against 553 binding constants that were measured, or follow from measured constants, ωB97M-V's values with 12 outer waters were 2.5 powers of ten off on average (50% of their mean size), with a mean error of +1.8.", "scatter": "Independent searches of one solute's outer waters scatter by about 6 kJ/mol, which here is a standard deviation of about 1.3 in the value.", "log₁₀ K of exchange": {"ωB97M-V": 5.6, "PBE0-D3(BJ)": 4.8, "r²SCAN-D4": 4.5, "CCSD(T)": 5.3}, "agreement": "The 4 methods agree in sign, and span 1.1, or 20% of ωB97M-V's value. They share the structures and the model of the water, whose errors aren't in that spread."}, {"model": "with no outer waters", "equation": "[B(OH)₄]⁻ + HF ⇌ [BF(OH)₃]⁻ + H₂O", "known_error": "We found too few measured constants of this sort to check it. As a rough guide, this is the check of our binding constants. Against 553 binding constants that were measured, or follow from measured constants, ωB97M-V's values with no outer waters were 9.3 powers of ten off on average (185% of their mean size), with a mean error of +9.3.", "log₁₀ K of exchange": {"ωB97M-V": 10.3, "PBE0-D3(BJ)": 10.1, "r²SCAN-D4": 10.6, "LC-ωPBE-D3(BJ)": 10.3, "CCSD(T)": 10.0}, "agreement": "The 5 methods agree in sign, and span 0.6, or 6% of ωB97M-V's value. They share the structures and the model of the water, whose errors aren't in that spread.", "in_another_continuum": {"ωB97M-V in C-PCM": 10.9}}], "free_energy's_parts_kJ_per_mol": {"ωB97M-V energy in a vacuum": -65.4, "ωB97M-V SMD solvation": 1.4, "B3LYP-D4 nuclear motion, with spin and symmetry": 5.3, "total with no outer waters": -58.7, "ωB97M-V change to the model with outer waters": 26.6, "total with 12 outer waters": -32.1}, "species": [{"species": "[B(OH)₄]⁻", "spin": "singlet", "coordination_number": 4, "shape": "tetrahedral", "bonds_to_the_centre": [{"donor": "OH", "B3LYP-D4_lengths_Å": [1.48, 1.48, 1.48, 1.48], "ωB97M-V_bond_orders": [0.77, 0.77, 0.77, 0.77]}], "ωB97M-V_charges_e": {"B": 0.91, "OH, on average": -0.48}, "most_positive_proton": {"on": "O", "ωB97M-V_charge_e": 0.384, "B3LYP-D4_bond_length_Å": 0.967}, "ωB97M-V_levels_eV": {"highest filled": -10.084, "lowest empty": 0.796}, "ωB97M-V_dipole_D": 0.01, "ωB97M-V_SMD_solvation_energy_kJ_per_mol": -315.7, "CCSD_T1_diagnostic": 0.0123, "B3LYP-D4_zero_point_energy_kJ_per_mol": 156.0, "B3LYP-D4_symmetric_stretch_of_the_bonds_to_the_centre_cm⁻¹": 734, "symmetry_number": 12, "searched": {"relaxations by the learned potential": 264, "constitutions ranked by DFT": 6, "forms that DFT began to relax": 6}, "other_forms": [{"form": "[BO(OH)₂]⁻", "spin": "singlet", "shape": "trigonal planar", "donors": {"O": 1, "OH": 2}, "free_energy_above_it_with_no_outer_waters_kJ_per_mol": {"ωB97M-V": 9.2, "PBE0-D3(BJ)": 8.3, "r²SCAN-D4": 9.7, "LC-ωPBE-D3(BJ)": 10.6}}], "its_clusters_with_outer_waters": [{"hydrogen_bonds_given_to_the_outer_waters": 3, "hydrogen_bonds_taken_from_them": 6, "ωB97M-V_charge_on_them_e": -0.33, "B3LYP-D4_bonds_to_the_centre_Å": {"OH": [1.469, 1.471, 1.481, 1.496]}, "ωB97M-V_chemical_potential_less_that_with_no_outer_waters_kJ_per_mol": -11.4}, {"hydrogen_bonds_given_to_the_outer_waters": 3, "hydrogen_bonds_taken_from_them": 7, "ωB97M-V_charge_on_them_e": -0.38, "B3LYP-D4_bonds_to_the_centre_Å": {"OH": [1.473, 1.48, 1.481, 1.485]}, "ωB97M-V_chemical_potential_less_that_with_no_outer_waters_kJ_per_mol": -9.9}, {"hydrogen_bonds_given_to_the_outer_waters": 4, "hydrogen_bonds_taken_from_them": 7, "ωB97M-V_charge_on_them_e": -0.36, "B3LYP-D4_bonds_to_the_centre_Å": {"OH": [1.469, 1.482, 1.483, 1.484]}, "ωB97M-V_chemical_potential_less_that_with_no_outer_waters_kJ_per_mol": -12.1}]}, {"species": "HF", "spin": "singlet", "most_positive_proton": {"on": "F", "ωB97M-V_charge_e": 0.511, "B3LYP-D4_bond_length_Å": 0.936}, "ωB97M-V_most_negative_donor's_charge_e": -0.51, "ωB97M-V_levels_eV": {"highest filled": -14.327, "lowest empty": 2.126}, "ωB97M-V_dipole_D": 2.17, "ωB97M-V_SMD_solvation_energy_kJ_per_mol": -17.9, "CCSD_T1_diagnostic": 0.01, "B3LYP-D4_zero_point_energy_kJ_per_mol": 23.4, "symmetry_number": 1, "searched": {"relaxations by the learned potential": 88, "constitutions ranked by DFT": 1, "forms that DFT began to relax": 1}, "its_clusters_with_outer_waters": [{"hydrogen_bonds_given_to_the_outer_waters": 1, "hydrogen_bonds_taken_from_them": 2, "ωB97M-V_charge_on_them_e": 0.17, "ωB97M-V_chemical_potential_less_that_with_no_outer_waters_kJ_per_mol": -12.1}, {"hydrogen_bonds_given_to_the_outer_waters": 1, "hydrogen_bonds_taken_from_them": 1, "ωB97M-V_charge_on_them_e": 0.16, "ωB97M-V_chemical_potential_less_that_with_no_outer_waters_kJ_per_mol": -9.1}, {"hydrogen_bonds_given_to_the_outer_waters": 1, "hydrogen_bonds_taken_from_them": 2, "ωB97M-V_charge_on_them_e": 0.17, "ωB97M-V_chemical_potential_less_that_with_no_outer_waters_kJ_per_mol": -8.6}]}, {"species": "[BF(OH)₃]⁻", "spin": "singlet", "coordination_number": 4, "shape": "tetrahedral", "bonds_to_the_centre": [{"donor": "F", "B3LYP-D4_lengths_Å": [1.479], "ωB97M-V_bond_orders": [0.63]}, {"donor": "OH", "B3LYP-D4_lengths_Å": [1.46, 1.46, 1.46], "ωB97M-V_bond_orders": [0.79, 0.79, 0.79]}], "ωB97M-V_charges_e": {"B": 0.96, "F": -0.58, "OH, on average": -0.46}, "most_positive_proton": {"on": "O", "ωB97M-V_charge_e": 0.389, "B3LYP-D4_bond_length_Å": 0.967}, "ωB97M-V_levels_eV": {"highest filled": -10.559, "lowest empty": 0.783}, "ωB97M-V_dipole_D": 1.63, "ωB97M-V_SMD_solvation_energy_kJ_per_mol": -301.4, "CCSD_T1_diagnostic": 0.012, "B3LYP-D4_zero_point_energy_kJ_per_mol": 125.7, "symmetry_number": 3, "searched": {"relaxations by the learned potential": 264, "constitutions ranked by DFT": 4, "forms that DFT began to relax": 6}, "B3LYP-D4_harmonic_wavenumbers_cm⁻¹": "196 208 275 374 377 486 488 496 720 805 913 913 1028 1131 1136 3821 3822 3822", "B3LYP-D4_atoms_Å": "B 0.000 0.000 0.000; F -0.586 -1.302 0.387; O 0.616 -0.143 -1.316; O 1.001 0.369 0.996; O -1.067 0.995 -0.043; H 1.296 -0.830 -1.304; H 0.603 0.434 1.875; H -1.738 0.751 -0.695", "its_clusters_with_outer_waters": [{"hydrogen_bonds_given_to_the_outer_waters": 3, "hydrogen_bonds_taken_from_them": 6, "ωB97M-V_charge_on_them_e": -0.27, "B3LYP-D4_bonds_to_the_centre_Å": {"F": [1.459], "OH": [1.463, 1.464, 1.467]}, "ωB97M-V_chemical_potential_less_that_with_no_outer_waters_kJ_per_mol": -3.5}], "the_first_cluster's_B3LYP-D4_atoms_Å": "B 0.000 0.000 0.000; F -0.544 -1.352 0.063; O 0.907 0.090 -1.145; O 0.724 0.270 1.247; O -1.108 0.942 -0.158; H 1.591 -0.616 -1.141; H 0.137 0.220 2.033; H -1.716 0.673 -0.880; O -1.190 3.587 -0.965; H -2.148 3.716 -0.793; H -1.037 2.647 -0.700; O -0.926 0.353 3.526; H -1.499 1.028 3.090; H -1.498 -0.420 3.648; O 1.961 2.709 1.263; H 2.120 2.807 0.298; H 1.529 1.820 1.318; O 2.899 -1.882 -1.014; H 3.727 -1.573 -1.411; H 3.009 -1.735 -0.041; O -0.218 0.728 -3.559; H -0.074 1.699 -3.589; H 0.225 0.448 -2.719; O -0.290 4.263 1.637; H 0.554 3.748 1.593; H -0.596 4.240 0.705; O -2.212 2.225 1.950; H -1.862 1.693 1.187; H -1.562 2.965 2.009; O 2.901 -1.263 1.650; H 2.078 -0.709 1.553; H 2.643 -2.002 2.221; O -2.670 0.350 -2.412; H -1.849 0.515 -2.943; H -3.246 1.107 -2.596; O 2.247 2.460 -1.520; H 1.781 1.596 -1.395; H 1.671 2.947 -2.144; O 0.231 3.493 -3.247; H 0.159 4.253 -3.842; H -0.393 3.663 -2.495; O -3.813 3.572 0.063; H -3.382 3.124 0.829; H -4.140 4.413 0.417"}], "run_times": ["a search by a learned potential (OrbMol-v2, with a cheap continuum), with single points by B3LYP-D4 in C-PCM water in PySCF, 4 runs (2 to 9 atoms): 18 to 74 s each on 8 vCPUs (AMD EPYC).", "relaxation of the likeliest forms by B3LYP-D4 in C-PCM water, in PySCF, 4 runs (2 to 9 atoms): 16 to 141 s each on 4 vCPUs (AMD EPYC).", "a search by a learned potential (OrbMol-v2, with a cheap continuum), with single points and forces by B3LYP-D4 in C-PCM water in PySCF, 2 runs (8 to 9 atoms): 67 s each on 8 vCPUs (AMD EPYC).", "vibrations by B3LYP-D4 in C-PCM water, in PySCF, 5 runs (2 to 9 atoms): 5 to 73 s each on 4 vCPUs (AMD EPYC).", "def2-TZVPD single points in PySCF, in four functionals in SMD water, and in ωB97M-V also in C-PCM and a vacuum, 9 runs (2 to 9 atoms): 9 to 114 s each on 4 vCPUs (AMD EPYC).", "a search of outer waters by a learned potential (OrbMol-v2, with a cheap continuum), 7 runs (38 to 45 atoms): 374 to 912 s each on 32 vCPUs (AMD EPYC, Intel Xeon).", "relaxation with outer waters by B3LYP-D4 in C-PCM water, in PySCF, 7 runs (38 to 45 atoms): 313 to 467 s each on 16 vCPUs (AMD EPYC, Intel Xeon).", "vibrations with outer waters by B3LYP-D4 in C-PCM water, in PySCF, 7 runs (38 to 45 atoms): 856 to 1,798 s each on 32 vCPUs (AMD EPYC).", "def2-TZVPD single points in PySCF, in three functionals in SMD water, 4 runs (44 to 45 atoms): 496 to 629 s each on 16 vCPUs (AMD EPYC, Intel Xeon).", "def2-TZVPD single points in PySCF, in three functionals in SMD water, 3 runs (38 atoms): 551 to 857 s each on 8 vCPUs (AMD EPYC, Intel Xeon)."]}